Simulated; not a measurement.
{"formula": "CsMnCr(CN)6", "space_group": "F-43m", "property": "magnetocrystalline anisotropy and orbital moments", "method": {"name": "r²SCAN with spin–orbit coupling, by second variation with a local stand-in for r²SCAN's exchange–correlation kernel in the spins' response", "program": "dft", "known_error": "We haven't tested its orbital moments against measurements."}, "notes": ["In the calculated order, spins are opposed in all of the Cr–Mn pairs at 5.40 Å and in none of the Cr–Cr pairs at 7.63 Å. The real crystal's pattern can be another.", "The crystal and its order are cubic, so to second order in the coupling no direction is favoured. The fourth-order constant that is left isn't calculated.", "Orbital moments are means over a site's atoms, within atomic spheres, in second variation, and positive where parallel to the atom's spin.", "The finest k-mesh has 27 points, with 173 empty bands and a smearing of 0.05 eV.", "The remaining notes are on the crystal's structure and ground state.", "r²SCAN can choose the wrong magnetic order, or give one to a crystal that really has none."], "caution": "The crystal's structure or ground state is in some doubt; see the notes after the results.", "structure": {"cell": {"a": 10.797}, "sites": [["Cs", "4a", 0, 0, 0], ["Mn", "4c", 0.25, 0.25, 0.25], ["Cr", "4d", 0.75, 0.75, 0.75], ["C", "24g", 0.5609, 0.25, 0.25], ["N", "24g", 0.0466, 0.25, 0.25]], "relaxed_in": "r²SCAN", "starting_structure": "a calculated one from the Materials Project"}, "values": {"anisotropy_constant_MJ_per_m3": null, "spin_magnetisation_T": 0.07, "orbital_moments_μB": {"spins along a": {"Mn": -0.005, "Cr": -0.014}}}, "ground_state": {"method": "r²SCAN", "program": "dft", "energy_above_hull_meV_per_atom": 244, "magnetic_order": "ferrimagnetic"}, "notes_on_the_results": {"notes": ["Spin–orbit coupling is added to the collinear state by second variation. In r²SCAN the spin moments within atomic spheres are Mn 4.20, Cr −2.21, C 0.03 μB. Without spin–orbit coupling, and on a rough k-mesh, the gap is about 1.2 eV.", "The remaining notes are on the crystal's structure and ground state.", "Without a U, the gap in r²SCAN of a compound with moments on an open d shell can be several times too narrow."]}, "run_times": {"this_property": ["r²SCAN single point with force-theorem magnetic anisotropy (15 atoms, 3×3×3 k-mesh, spin-polarised): 42 s on 4 vCPUs (AMD EPYC)."]}}